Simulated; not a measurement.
{"formula": "Na2Ti2Sb2O", "space_group": "I4/mmm", "property": "sound speeds, the Debye temperature, and rough estimates of the thermal conductivity", "method": {"name": "Christoffel's equation for sound, starting from the crystal as relaxed in PBE", "program": "dft", "run_in": "PBE", "by_quantity": ["Debye temperature, longitudinal speed of sound, transverse speed of sound: PBE, from the elastic constants"], "in_general": "The elastic constants, from strained cells in the ground state's own method, give the speeds and the Debye temperature. Cahill's model gives the conductivity of a glass, and Slack's formula a rough one for the crystal, with no scattering calculated and the anharmonicity guessed from Poisson's ratio. In our test on 51 measured crystals, with r²SCAN's elastic constants, Slack's was typically off by a factor of 2.6, either way. The ground state's own program gives the stresses. Our own scripts fit the elastic constants to them, and apply the published formulas.", "caveats": ["The ground state's runs didn't search the filling of the open d or f shell, so a state of lower energy, perhaps with a gap, may have been missed."]}, "values": {"longitudinal_sound_speed_of_a_polycrystal_in_km/s": 4.34, "shear_sound_speed_of_a_polycrystal_in_km/s": 2.39, "Debye_mean_of_the_sound_speeds_in_km/s": 2.63, "highest_sound_speed_in_any_direction_in_km/s": 5.27, "lowest_sound_speed_in_any_direction_in_km/s": 2.03, "acoustic_impedance_of_a_polycrystal_in_MRayl": 20.0, "Debye_temperature_from_the_elastic_constants_in_K": 285, "least_lattice_thermal_conductivity_at_300_K_by_Cahill's_model_in_W/(m_K)": 0.63, "lattice_thermal_conductivity_at_300_K_by_Slack's_formula_in_W/(m_K)": null}, "structure": {"cell": {"a": 4.152, "c": 16.824}, "sites": [["Na", "4e", 0, 0, 0.1831], ["Ti", "4c", 0, 0.5, 0], ["Sb", "4e", 0, 0, 0.3794], ["O", "2a", 0, 0, 0]], "relaxed_in": "PBE", "starting_structure": "a measured one from the Crystallography Open Database"}, "notes_on_the_results": {"notes": ["Sound, from the elastic constants by the DFT code's PBE: in a polycrystal 4.34 km/s lengthwise and 2.39 in shear, from a bulk modulus of 51.7 GPa, a shear modulus of 26.3 GPa and a density of 4.59 g/cm³. Its acoustic impedance is 20.0 MRayl.", "The three waves' speeds in km/s are 4.71, 3.11 and 2.28 along a; 3.52, 2.28 and 2.28 along c. Over all directions they range from 2.03 to 5.27.", "Debye temperature: 285 K, from a mean speed of 2.63 km/s, which is over the single crystal's directions and weights the slowest waves most.", "Cahill's model gives 0.63 W/(m K) at 300 K for the conductivity that its lattice would have as a glass, which is roughly the least that it could have.", "In PBE it is a metal, whose electrons carry and scatter heat, so Slack's estimate is left out."]}, "run_times": {"this_calculation": ["PBE relaxation in a fixed cell for the elastic constants, 9 runs (14 atoms, 864 k-points, spin-polarised): from 2.3 min (3 steps) to 25 min (6 steps) on 16 vCPUs, summing to 90 min."]}}